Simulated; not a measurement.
{"formula": "ZrRhCuSn", "space_group": "F-43m", "property": "plasma frequency and Fermi velocity", "method": {"name": "r²SCAN", "program": "The DFT code and BoltzTraP2 26.3.1", "known_error": "In our tests on 28 metals, its plasma frequencies missed the measured ones by 13% in the median and were mostly too high, most of all in the magnets Fe and FeSn, at 1.7 and 2.6 times the measured."}, "notes": ["BoltzTraP2 interpolated the bands from 256 irreducible k-points. The sums over the Fermi surface are at 300 K, without spin–orbit coupling. The plasma frequency is Drude's, unscreened. All electrons are taken to have one mean free path λ, which isn't calculated. Correlations that make electrons heavier are left out."], "caution": "Some of these results are doubtful; see the notes after them.", "structure": {"cell": {"a": 6.445}, "sites": [["Zr", "4a", 0, 0, 0], ["Rh", "4c", 0.25, 0.25, 0.25], ["Cu", "4d", 0.75, 0.75, 0.75], ["Sn", "4b", 0.5, 0.5, 0.5]], "relaxed_in": "r²SCAN", "starting_structure": "a calculated one from the Open Quantum Materials Database"}, "values": {"plasma_frequency_eV": 1.11, "rms_fermi_velocity_1e5_m_per_s": 1.96, "resistivity_times_mean_free_path_1e-16_ohm_m2": 81.4}, "ground_state": {"method": "r²SCAN", "program": "dft", "energy_above_hull_meV_per_atom": 58, "magnetic_order": "none"}, "notes_on_the_results": {"notes": ["On their own k-mesh, these sums have 0.21 states per eV and atom at the Fermi level.", "In this method it has few carriers, whose number rests on a slight overlap of the bands, so these figures are only rough."]}, "run_times": {"this_property": ["r²SCAN single point with band energies, 5 runs (4 atoms, 9×9×9 k-mesh): from 7 s (bands at 47 k-points) to 21 s (bands at 320 k-points) on 4 vCPUs (AMD EPYC), summing to 66 s.", "BoltzTraP2, band interpolation and Boltzmann transport, 3 runs (4 atoms, 3 bands): from 3 s (47 irreducible k-points) to 5 s (256 irreducible k-points) on 4 vCPUs (AMD EPYC), summing to 11 s.", "Together these used 5.1 vCPU-minutes."]}}